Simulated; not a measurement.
{"formula": "In3AlAs4", "space_group": "P-43m", "property": "self-trapping of a carrier as a small polaron", "of": {"carrier": "hole"}, "method": {"name": "r²SCAN+rVV10 supercell at one k-point, searched from several distortions in PBEsol, with the carrier's self-interaction avoided by taking its energy from an orbital of the distorted, neutral cell and its forces from a run with a twentieth of it", "program": "VASP 6.6.1, with our DFT code for the permittivities", "known_error": "In 34 cases in oxides and halides, of which only three were free holes, it agreed with measurement on whether a carrier traps itself."}, "notes": ["A starting distortion around a single atom was calculated for As and In, and for no other element."], "caution": "The crystal's structure or ground state is in some doubt; see the notes after the results.", "values": {"trapping_energy_eV": 0.0}, "structure": {"cell": {"a": 5.972}, "sites": [["In", "3c", 0, 0.5, 0.5], ["Al", "1a", 0, 0, 0], ["As", "4e", 0.2391, 0.2391, 0.2391]], "relaxed_in": "r²SCAN+rVV10", "starting_structure": "an ordered model of a disordered alloy, made by putting other elements into a structure from the Materials Project or the Crystallography Open Database and relaxing it with the learned potential PET-OMat"}, "ground_state": {"method": "r²SCAN+rVV10", "program": "our DFT code", "energy_above_hull_meV_per_atom": 8, "magnetic_order": "none"}, "notes_on_the_results": {"notes": ["The supercell has 48 atoms, and its images lie 10.3 Å apart. In that cell, at one mean-value k-point, away from Γ, VASP relaxed two starting distortions with PBEsol, in which none bound the hole, and then the likeliest of them with r²SCAN+rVV10. In r²SCAN+rVV10, at that k-point, the undistorted cell's highest filled orbital is 73% on As and 26% on In, counting only what lies within spheres about the atoms.", "No self-trapped hole was found. From the likeliest starting structure it spread too far to count as localised in both functionals, even when the forces that it exerts on the atoms were artificially increased. So the trapping energy is given as 0. A large polaron, wider than the cell, isn't ruled out.", "The remaining notes are on the crystal's structure and ground state.", "At its size, the gap in r²SCAN+rVV10 is typically 20 to 40% too narrow, by our tests, and can be under half the real one."]}, "run_times": {"this_property": ["Our DFT code, r²SCAN single point, 2 runs (8 atoms): 5 s (54 k-points) and 7 s (256 k-points) on 4 vCPUs (AMD EPYC).", "Our DFT code, r²SCAN single point with band energies, 2 runs (8 atoms, 108 k-points): 5 s (bands at 3 k-points) and 12 s (bands at 51 k-points) on 4 vCPUs (AMD EPYC).", "Our DFT code, r²SCAN DFPT Γ-point phonons, permittivity and Born charges with their ground state (8 atoms, 256 k-points, 256-point k-mesh for the density and further k-points of its own for the field's response): 51 s on 16 vCPUs (AMD EPYC)."]}}